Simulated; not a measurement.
{"formula": "Sr2TiSnO6", "space_group": "C2/m", "property": "electronic permittivity and Born charges", "method": {"name": "HSE06 perturbation theory, with the ions held, on the structure from r²SCAN", "program": "dft", "known_error": "In our tests of HSE06 on 19 crystals without moments, the electronic permittivity was typically 2% from the measured one, and at worst 35% too low."}, "notes": ["The indices and the reflectance, at normal incidence, hold well below the gap and above the vibrations, and the polarisability is by Clausius and Mossotti's relation. A single permittivity is a mean over directions, and the single index and the reflectance follow from the mean electronic permittivity. The principal indices are listed lowest first, and the birefringence is their spread.", "Tensors have x along a and y in the plane of a and b, and a Born tensor is that of the atom at its site's listed position, with a row for each direction of the field. An element's sites are numbered in the structure's order.", "The structure's stability wasn't tested in HSE06.", "The values leave out spin–orbit coupling.", "The remaining notes are on the crystal's structure and ground state.", "In a wide-gap oxide of Ti, V, Nb, Ta, Mo or W, the gap in r²SCAN is typically 0 to 15% below the measured edge of absorption, by our tests."], "caution": "Some of these results are doubtful; see the notes after them.", "values": {"electronic_permittivity": 4.26, "refractive_index": 2.06, "principal_refractive_indices": [2.059, 2.061, 2.07], "birefringence": 0.011, "reflectance_below_the_gap": 0.12, "electronic_polarisability_Å3_per_formula_unit": 15.6, "electronic_permittivity_tensor": [[4.26, 0, -0.02], [0, 4.24, 0], [-0.02, 0, 4.27]], "born_charges_e": [{"site": "Sr", "mean": 2.53, "tensor": [[2.52, 0, -0.02], [0, 2.52, 0], [-0.08, 0, 2.55]]}, {"site": "Ti", "mean": 5.87, "tensor": [[5.92, 0, 0.26], [0, 5.82, 0], [-0.31, 0, 5.86]]}, {"site": "Sn", "mean": 4.98, "tensor": [[4.96, 0, -0.32], [0, 4.96, 0], [0.31, 0, 5.02]]}, {"site": "O1", "mean": -2.65, "tensor": [[-3.22, 0, -1.12], [0, -1.83, 0], [-1.09, 0, -2.9]]}, {"site": "O2", "mean": -2.65, "tensor": [[-2.37, -0.73, 0.59], [-0.78, -3.04, 0.87], [0.58, 0.87, -2.55]]}]}, "structure": {"cell": {"a": 9.726, "b": 5.62, "c": 5.651, "beta": 125.44}, "sites": [["Sr", "4i", 0.2502, 0, 0.7534], ["Ti", "2a", 0, 0, 0], ["Sn", "2d", 0, 0.5, 0.5], ["O", "4i", 0.2442, 0, 0.2974], ["O", "8j", 0.0279, 0.2447, 0.7839]], "relaxed_in": "r²SCAN", "starting_structure": "a calculated one from the Alexandria database"}, "ground_state": {"method": "r²SCAN", "program": "dft", "energy_above_hull_meV_per_atom": 8, "magnetic_order": "none"}, "notes_on_the_results": {"notes": ["Those differ slightly, which adds to the error of any difference between the runs, and can by itself fail a check.", "The field's first k-mesh was too coarse, so HSE06's response is from a finer one."]}, "run_times": {"this_property": ["HSE06 single point (10 atoms, 24 k-points): 9 s on 16 vCPUs (AMD EPYC).", "HSE06 DFPT permittivity and Born charges with their ground state (10 atoms, 24 k-points): 4.5 min on 16 vCPUs (AMD EPYC).", "HSE06 DFPT permittivity and Born charges with their ground state (10 atoms, 4×4×4 k-mesh, further k-points of its own for the field's response): 74 s on 16 vCPUs (AMD EPYC).", "Together these used 94 vCPU-minutes."]}}